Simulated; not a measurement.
{"formula": "Ca2BiGaO6", "space_group": "P2_1/c", "property": "point defect", "of": {"defect": "F on O's site", "site": ["O", "4e", 0.2585, 0.6955, 0.0529]}, "method": {"name": "r²SCAN supercell at one k-point, searched from several starting structures in PBEsol, corrected for its size, and set against HSE06's band edges", "program": "VASP 6.6.1, with our DFT code for the band edges and the permittivity, and pydefect 0.10.1 for the correction"}, "notes": ["Charges from +1 to −1 were calculated, in a supercell of 80 atoms whose images lie 11.0 Å apart. There, at one mean-value k-point, away from Γ, VASP relaxed twelve defect structures with PBEsol, and then, with r²SCAN, the best at each charge that the defect held. A relaxation stops, often at its first step in the second functional, once it is predicted to gain under 4 meV more in the first or 8 meV in the second, and that gain is counted. One that runs out of steps may have up to 50 meV left. The size correction (after Kumagai and Oba) uses a static permittivity of 17 to 24 by axis. Of three sites it is on the one that is lowest at a charge of +1, by 0.00 and 0.03 eV in PBEsol. Its other charges were started only there, and on another site its levels may differ.", "Only the nearest neighbours are listed, so longer bonds may be left out. In such a compound of Bi, HSE06's gap may be too wide as well as too narrow, and the levels' depths err with it. The edges' error also passes into the formation energies of charged states, and of those with a shallow or localised carrier.", "The remaining notes are on the crystal's structure and ground state.", "The gap in r²SCAN is typically 20 to 30% too narrow, by our tests."], "caution": "Some of these results are doubtful; see the notes after them.", "values": {"host_band_gap_eV": 2.75, "stable_charges": [1, 0], "further_charges_may_be_stable": true, "transition_levels": [{"charges": "+1/0", "above_valence_band_eV": null, "below_conduction_band_eV": null}], "formation_energy_with_fermi_level_at_valence_band_top_eV": {"+1": -1.15, "0": null}, "formation_energy_with_fermi_level_in_mid_gap_eV": 0.22, "growth_for_these_energies": {"chemical_potentials_from_elements_at_0_K_eV": {"F": -3.13, "O": -0.23}, "in_equilibrium_with": ["the phases into which the crystal would decompose, in its place", "solid Ca₄Bi₂O₉ (structure by analogy)", "solid Ca₂Bi₂O₇ (structure by analogy)", "solid CaGa₂O₄ from the Materials Project", "solid CaF₂ from the Materials Project", "solid Bi₂Ga₄O₉ from the Materials Project"]}}, "structure": {"cell": {"a": 5.487, "b": 5.65, "c": 9.539, "beta": 124.71}, "sites": [["Ca", "4e", 0.2663, 0.0554, 0.7512], ["Bi", "2a", 0, 0, 0], ["Ga", "2d", 0.5, 0, 0.5], ["O", "4e", 0.1553, 0.0369, 0.2575], ["O", "4e", 0.2585, 0.6955, 0.0529], ["O", "4e", 0.3626, 0.2083, 0.0536]], "relaxed_in": "r²SCAN", "starting_structure": "a calculated one from the Alexandria database"}, "ground_state": {"method": "r²SCAN", "program": "our DFT code", "energy_above_hull_meV_per_atom": 8, "magnetic_order": "none"}, "notes_on_the_results": {"notes": ["Aligned by the mean electrostatic potential, HSE06's valence-band top lies 0.78 eV below r²SCAN's, and its conduction-band bottom 0.08 eV above r²SCAN's, whose gap is 1.89 eV with the supercell's settings. These values leave out spin–orbit coupling, which widens the ground state's gap by 0.02 eV. Unless it is said below, a deep level stays put while those edges move, so its depth changes by that edge's shift.", "The level (+1/0) isn't settled: at a charge of 0, the search for a trapped electron found only one that has at most a quarter of its orbital on any one atom, and whose depth this method can't give. Such a carrier can still be a small polaron that one atom shares with its neighbours. By r²SCAN or r²SCAN+rVV10, with the self-interaction taken out, most that we examined had over two thirds of their orbital on seven atoms. Whatever that state's energy, the charges +1 and −1 cross 2.74 eV above the valence-band top and 0.00 eV below the conduction-band bottom, so the donor level is at least that deep. It isn't known whether the defect can turn negative.", "At a charge of +1, it has 1 Ga at 2.11 Å, 1 Bi at 2.28 Å and 3 Ca at 2.40 to 2.85 Å, where O had 1 Ga at 2.00 Å, 1 Bi at 2.10 Å and 3 Ca at 2.34 to 2.80 Å.", "By these energies the crystal can't form from O₂ at 1000 K and 1 bar (−1.10 eV for O), so, of the growths that its competing phases allow, the one that needs the least of that gas is taken, whether or not it is the best. These energies put the crystal 8 meV per atom above its competing phases of other formulas, which is within the functional's error, so it is taken as level with them, which narrows the chemical potentials' range or fixes them.", "These further numbers aren't settled. A state at a charge of 0 isn't counted, since a carrier might trap itself more deeply. If it is counted, then by r²SCAN's own states, at +1, 0 and −1, (+1/0) lies 0.06 eV below the conduction-band bottom. At a charge of 0 the search for a trapped electron found one that is bound by 0.50 eV, but only 22% of it lies on its leading atom. The distortion that traps the electron costs 0.81 eV, so that its light would peak at 1.44 eV.", "These numbers aren't settled, and are only for information. With the Fermi level at the valence-band top, the formation energy came out at 1.57 eV or less at a charge of 0. A bound isn't a run's energy, but that of the next charge with a weakly bound carrier added.", "With the Fermi level at the valence-band top, the formation energy is 4.33 eV at a charge of −1. By these runs that charge is never stable, and in a larger cell the defect may not keep it.", "With the Fermi level less than 1.15 eV above the valence-band top its energy is below zero, so it would form until it had pushed the Fermi level back."], "on_the_method": {"known_error": "Twenty donors' levels were 0.15 eV from measured ones on average, but the seven deeper than 0.1 eV were 0.4 off and the worst 1.4; formation energies were 0.5 eV off for Schottky and Frenkel pairs, nearly all in halides, and a like calculation of neutral oxygen vacancies was 0.8 eV off."}}, "run_times": {"this_property": ["Our DFT code, r²SCAN single point (20 atoms, 36 k-points): 17 s on 4 vCPUs (Intel Xeon).", "Our DFT code, HSE06 single point with band energies (20 atoms, 40 k-points, bands at 3 k-points): 2.1 min on 16 vCPUs (Intel Xeon).", "Our DFT code, r²SCAN single point with band energies (20 atoms, 72 k-points, bands at 4 k-points): 31 s on 4 vCPUs (Intel Xeon).", "Our DFT code, r²SCAN DFPT Γ-point phonons, permittivity and Born charges with their ground state (20 atoms, 75 k-points, further k-points of its own for the field's response): 2.8 min on 16 vCPUs (Intel Xeon).", "pydefect, finite-size charge corrections, 15 runs: 1 to 3 s each on 4 vCPUs (AMD EPYC), summing to 26 s.", "Its runs, timed or not, include those on the perfect crystal, and any on an element, but not those behind its hull of competing phases."]}}